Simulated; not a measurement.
{"formula": "Cs4ZnGe2O7", "space_group": "P-1", "property": "orbital make-up of the electronic states", "method": {"name": "r²SCAN, with Löwdin's projections of the states", "program": "our DFT code", "known_error": "In our tests on 61 crystals, our DFT code and VASP agreed within 0.05 eV on a centre and 1 point on a share nine times in ten, but another choice of orbitals often changes a share by 10 to 60% of itself, and typically moves a centre by 0.1 eV, or by 0.3 for an early metal's d and 0.7 for a metal's p."}, "notes": ["Our DFT code projects the states on free atoms' orbitals, made orthogonal by Löwdin's method, and our own script averages over energy, so counts and shares are approximate.", "A shell's centre is the mean energy of the middle 80% of its filled states, over all its element's atoms, and its marks are the means around their 10% and 90% points. Its count includes its share of the bonds, so a formally empty shell has one too.", "What a shell has below the lowest energy that is counted, as in the 2s bands of N, O and F, is left out, so its count can be short.", "In our tests against measurement (in arXiv:1505.05245 and arXiv:2007.11150), r²SCAN put the d states of Zn and Cd 1.6 to 3.2 eV too high.", "Energies are from the valence-band top, and states are counted down to −12 eV, or −17 for Cs 5p, Zn 3d and Ge 4s. A shell may have gaps between its marks, so its centre is a mean and needn't be a level. Weight in a distant band can pull a mark far out, and the centre too.", "The shares of the highest filled and the lowest empty state are means over any states that are degenerate with them. Those within 0.3 eV can differ, since a flatter band nearby can outweigh that state.", "The empty d shell of Cs isn't projected on, so the other atoms' shares take in part of that weight.", "These states are calculated without spin–orbit coupling, which would split Cs 5p.", "The remaining notes are on the crystal's structure and ground state.", "The gap in r²SCAN is typically 20 to 30% too narrow, by our tests."], "caution": "Some of these results are doubtful; see the notes after them.", "structure": {"cell": {"a": 6.672, "b": 7.624, "c": 7.585, "alpha": 114.66, "beta": 107.75, "gamma": 100.6}, "sites": [["Cs", "2i", 0.1835, 0.7742, 0.4174], ["Cs", "2i", 0.4359, 0.7225, 0.9554], ["Zn", "1a", 0, 0, 0], ["Ge", "2i", 0.2774, 0.2718, 0.4185], ["O", "1h", 0.5, 0.5, 0.5], ["O", "2i", 0.0163, 0.2579, 0.2505], ["O", "2i", 0.2941, 0.2599, 0.6436], ["O", "2i", 0.3028, 0.0582, 0.2193]], "relaxed_in": "r²SCAN", "starting_structure": "a calculated one from the Open Quantum Materials Database"}, "values": {"filled_shells": {"Cs 5p": {"electrons_per_atom": 5.9, "centre_eV": -7.38, "lower_mark_eV": -7.8, "upper_mark_eV": -6.6}, "Zn 3d": {"electrons_per_atom": 9.9, "centre_eV": -5.15, "lower_mark_eV": -5.5, "upper_mark_eV": -3.3}, "Ge 4s": {"electrons_per_atom": 0.5, "centre_eV": -6.72, "lower_mark_eV": -8.3, "upper_mark_eV": -4.4}, "Ge 4p": {"electrons_per_atom": 1.0, "centre_eV": -3.84, "lower_mark_eV": -7.2, "upper_mark_eV": -1.9}, "O 2p": {"electrons_per_atom": 5.2, "centre_eV": -2.06, "lower_mark_eV": -5.3, "upper_mark_eV": -0.7}}, "shares_within_0.3_eV_of_the_valence_band_top_percent": {"O 2p": 81, "Zn 3d": 15, "Ge 4p": 1, "the rest": 3}, "shares_within_0.3_eV_of_the_conduction_band_bottom_percent": {"O 2p": 9, "Ge 4s": 2, "Zn 3d": 1, "the rest": 88}, "shares_of_the_highest_filled_state_percent": {"O 2p": 82, "Zn 3d": 14, "Ge 4p": 1, "the rest": 3}, "shares_of_the_lowest_empty_state_percent": {"O 2p": 7, "Ge 4s": 2, "Zn 3d": 1, "the rest": 90}}, "ground_state": {"method": "r²SCAN", "program": "our DFT code", "energy_above_hull_meV_per_atom": 50, "magnetic_order": "none"}, "notes_on_the_results": {"notes": ["The highest energy at which Cs 5p holds most of the states is −6.70 eV, and the next band begins 0.65 eV above that.", "The rest of the states lies in shells that aren't named, such as most elements' outer s, or in no orbital, as between the atoms. At the conduction-band bottom it is so large that the named shells are a poor description. Most metals' empty p shells aren't projected on, so their neighbours' counts and shares take in part of that weight."]}, "run_times": {"this_property": ["Our DFT code, r²SCAN single point with density of states (14 atoms, 80 k-points, 810-point k-mesh for the density of states): 64 s on 16 vCPUs (Intel Xeon)."]}}